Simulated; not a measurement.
{"formula": "Li3SrP2", "space_group": "C2/m", "property": "electric field gradients and quadrupole couplings", "method": {"name": "r²SCAN", "program": "dft", "known_error": "In our tests on 74 crystals, 83 quadrupole couplings of various elements lay typically 10% from the measured ones, and within 25% four times in five, though small ones can be far off."}, "notes": ["The gradients are for atoms at rest. Vzz is the tensor's principal value of largest size. A coupling is the size of eQVzz/h, for the isotope's tabulated quadrupole moment Q (Stone, IAEA, INDC(NDS)-0833, 2021). A site's number counts its element's sites in the structure's order."], "caution": "Some of these results are doubtful; see the notes after them.", "structure": {"cell": {"a": 15.088, "b": 4.236, "c": 7.612, "beta": 115.45}, "sites": [["Li", "4i", 0.0314, 0, 0.3514], ["Li", "4i", 0.3171, 0, 0.5485], ["Li", "4i", 0.3929, 0, 0.2949], ["Sr", "4i", 0.1496, 0, 0.0766], ["P", "4i", 0.1811, 0, 0.6738], ["P", "4i", 0.4841, 0, 0.8414]], "relaxed_in": "r²SCAN", "starting_structure": "a calculated one from the Alexandria database"}, "values": {"sites": {"Li1": {"Vzz_1e21_V_per_m2": 0.14, "asymmetry": 0.8, "Vzz_axis": "at 78° to its shortest bond (to P)", "isotope": "7Li", "quadrupole_coupling_size_MHz": 0.136, "highest_NQR_line_MHz": 0.075}, "Li2": {"Vzz_1e21_V_per_m2": -0.044, "asymmetry": 0.06, "Vzz_axis": "towards a neighbouring Li", "isotope": "7Li", "quadrupole_coupling_size_MHz": 0.043, "highest_NQR_line_MHz": 0.021}, "Li3": {"Vzz_1e21_V_per_m2": 0.34, "asymmetry": 0.28, "Vzz_axis": "at 83° to its shortest bond (to P)", "isotope": "7Li", "quadrupole_coupling_size_MHz": 0.33, "highest_NQR_line_MHz": 0.167}, "Sr": {"Vzz_1e21_V_per_m2": 1.92, "asymmetry": 0.52, "isotope": "87Sr", "quadrupole_coupling_size_MHz": 14.2, "highest_NQR_line_MHz": 2.31}, "P1": {"Vzz_1e21_V_per_m2": -2.01, "asymmetry": 0.31}, "P2": {"Vzz_1e21_V_per_m2": 11.9, "asymmetry": 0.04}}}, "ground_state": {"method": "r²SCAN", "program": "dft", "energy_above_hull_meV_per_atom": 11, "magnetic_order": "none"}, "notes_on_the_results": {"notes": ["Where the asymmetry is near 1, Vzz's sign and axis say little.", "The remaining notes are on the crystal's structure and ground state.", "At its size, the gap in r²SCAN is typically 20 to 40% too narrow, by our tests, and can be under half the real one."]}, "run_times": {"this_property": ["r²SCAN single point with electric field gradients (12 atoms, 200 k-points): 24 s on 4 vCPUs (Intel Xeon)."]}}